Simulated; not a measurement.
{"formula": "ScSnF7", "space_group": "P2_1/c", "property": "relaxed structure and formation energy", "method": {"name": "r²SCAN", "program": "dft", "known_error": "On oxides and halides in our tests, it missed measured formation enthalpies by 0.07 eV per atom and volumes by 1% on average. Its competing phases and elements may have used any of our builds. Put on one zero, their energies agreed within 0.13 meV per atom in nine of ten, but about one magnetic run in fifty ended in another state."}, "notes": ["A learned potential took the relaxation's first steps, and DFT finished it. No distortion of lower symmetry was looked for, except any that an order of spins or orbitals brings, so the crystal may be unstable against one.", "The values with spin–orbit coupling rest on a further run, with no atom moved. All the others leave it out.", "The hull is built from a list of measured and predicted phases of these elements, in the same method. Most of those were relaxed by a learned potential and then loosely by DFT, which in a few left the potential's cell as it was.", "In our tests the cohesive energies of 22 transition metals missed by 0.4 eV per atom on average, and a compound carries its elements' errors in proportion.", "A label such as F1 counts that element's sites, in the structure's order.", "The formation energy is relative to hcp Sc (ferromagnetic in r²SCAN, unlike the real metal; the moments lower that metal by about 40 meV per Sc atom), grey Sn and F₂ molecules.", "The gap of a halide in r²SCAN is typically 25 to 35% too narrow, by our tests."], "structure": {"cell": {"a": 8.481, "b": 5.375, "c": 11.512, "beta": 116.64}, "sites": [["Sc", "4e", 0.1828, 0.2412, 0.266], ["Sn", "4e", 0.2701, 0.7391, 0.0436], ["F", "4e", 0.0129, 0.7471, 0.9451], ["F", "4e", 0.0255, 0.5753, 0.7352], ["F", "4e", 0.254, 0.5302, 0.1801], ["F", "4e", 0.2731, 0.0211, 0.1539], ["F", "4e", 0.2647, 0.0735, 0.4502], ["F", "4e", 0.2942, 0.546, 0.4152], ["F", "4e", 0.4732, 0.2148, 0.3615]], "relaxed_in": "r²SCAN", "before_relaxation": {"source": "a guess, made by putting other elements into another crystal's structure, and relaxing or resizing it with learned potentials", "space_group": "P2_1/c", "cell": {"a": 8.547, "b": 5.41, "c": 11.505, "beta": 116.76}, "sites": [["Sc", "4e", 0.1824, 0.244, 0.2661], ["Sn", "4e", 0.2703, 0.7425, 0.0442], ["F", "4e", 0.0141, 0.7452, 0.9449], ["F", "4e", 0.0239, 0.5702, 0.7362], ["F", "4e", 0.2511, 0.5322, 0.1787], ["F", "4e", 0.2689, 0.0217, 0.1544], ["F", "4e", 0.2742, 0.0625, 0.4491], ["F", "4e", 0.2934, 0.5358, 0.4174], ["F", "4e", 0.4746, 0.2257, 0.3565]]}}, "values": {"formation_energy_eV_per_atom": -3.383, "energy_above_hull_meV_per_atom": 0, "cohesive_energy_eV_per_atom": 4.88, "band_gap_eV": 6.22, "gap_is_direct": true, "least_direct_gap_eV": 6.22, "density_g_per_cm3": 4.2, "volume_Å3_per_atom": 13.03, "magnetic_order": "none", "formation_energy_with_spin_orbit_eV_per_atom": -3.38, "band_gap_with_spin_orbit_eV": 6.22, "least_direct_gap_with_spin_orbit_eV": 6.22, "dimensions_of_bonding": 3, "is_polar": false, "nearest_neighbours_Å": {"Sn–F": 1.95, "Sc–F": 2.02}, "neighbours": {"Sc": "8 F at 2.02 to 2.25 Å", "Sn": "6 F at 1.95 to 1.98 Å [SnF₆ octahedron, angles 85 to 94°]", "F1, F3, F4, F5, F6 and F7": "1 Sn at 1.95 to 1.98 Å and 1 Sc at 2.07 to 2.25 Å (Sn–F–Sc 136 to 172°)", "F2": "2 Sc at 2.02 and 2.09 Å (153° apart)"}, "shortest_distances_of_other_pairs_Å": {"Sc–Sn": 3.9, "Sc–Sc": 3.99}, "lowest_mixture_of_other_formulas": [{"formula": "SnF4", "space_group": "I4/mmm", "share_of_atoms": 0.556, "formation_energy_eV_per_atom": -2.623, "structure_is_from": "the Materials Project"}, {"formula": "ScF3", "space_group": "Pm-3m", "share_of_atoms": 0.444, "formation_energy_eV_per_atom": -4.256, "structure_is_from": "the Materials Project"}], "energy_above_that_mixture_meV_per_atom": -34}, "notes_on_the_results": {"notes": ["Through its 8 F, Sc shares corners with 2 Sc and 6 Sn. Through its 6 F, Sn shares corners with 6 Sc.", "Another structure of this formula, one built by analogy with a form of YSnF₇, in space group P2_1, lies 5 meV per atom above the crystal, which counts as a tie, and its volume is about 2% larger.", "The relaxed crystal is itself among the listed phases, one built by analogy with a form of SmSnF₇.", "No moments survive from a start with parallel spins.", "The band gap is direct, at Γ. The valence bands are as high at the zone-boundary point k = (0.5, 0, 0), to within 0.01 eV. Here k is in the reciprocal axes of the conventional cell."]}, "run_times": {"relaxation_and_ground_state": ["The learned potential PET-MAD, first guess at the structure, which DFT may not use (36 atoms): 17 s on 4 vCPUs (AMD EPYC).", "r²SCAN single point, 2 runs (36 atoms): 12 s (24 k-points, spin-polarised) and 18 s (96 k-points) on 16 vCPUs (AMD EPYC).", "r²SCAN single point (36 atoms, 18 k-points): 16 s on 4 vCPUs (AMD EPYC).", "r²SCAN relaxation (36 atoms, 24 k-points, 5 steps): 12 s on 16 vCPUs (Intel Xeon).", "r²SCAN single point with band energies, 2 runs (36 atoms, 24 k-points): 12 s (bands at 16 k-points) and 13 s (bands at 58 k-points) on 16 vCPUs (AMD EPYC).", "r²SCAN+SOC single point with band energies (36 atoms, 18 k-points, bands at 14 k-points): 23 s on 16 vCPUs (AMD EPYC).", "Together these used 26 vCPU-minutes."]}}